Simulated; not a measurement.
{"formula": "MgGa2O4", "space_group": "P4_122", "property": "point defect", "of": {"defect": "Mg on Ga's site", "site": ["Ga", "4b", 0.5, 0.2427, 0]}, "method": {"name": "HSE06 supercell at one k-point, with the atoms held where r²SCAN left them after a search in PBEsol, and corrected for its size", "program": "VASP 6.6.1, with our DFT code for the band gap and the permittivities, and pydefect 0.10.1 for the correction", "known_error": "This sort of defect wasn't checked systematically, but donors' levels deeper than 0.1 eV were 0.3 eV from measured ones on average, and anion vacancies' 0.5 eV; it binds localised holes less deeply than our study in r²SCAN, by up to 2 eV in the widest gaps."}, "notes": ["Charges from +1 to −1 were calculated, in a supercell of 112 atoms whose images lie 11.7 Å apart. There, at one mean-value k-point, away from Γ, VASP relaxed eleven defect structures with PBEsol, and then, with r²SCAN, the best at each charge that the defect held. A relaxation stops, often at its first step in the second functional, once it is predicted to gain under 4 meV more in the first or 8 meV in the second, and that gain is counted. One that runs out of steps may have up to 50 meV left. The size correction (after Kumagai and Oba) uses a static permittivity of 9.5 to 9.6 by axis. Of two sites it is on the one that is lowest at a charge of −1, by 0.13 eV in PBEsol. Its other charges were started only there, and on another site its levels may differ.", "This Mg has no valence electron left to give once the defect's charge is −1, so at +1 the further holes are on the host's atoms. Only the nearest neighbours are listed, so longer bonds may be left out.", "The remaining notes are on the crystal's structure and ground state.", "The gap in r²SCAN is typically 20 to 30% too narrow, by our tests."], "caution": "Some of these results are doubtful; see the notes after them.", "values": {"host_band_gap_eV": 4.76, "stable_charges": [1, -1], "further_charges_may_be_stable": true, "transition_levels": [{"charges": "+1/-1", "above_valence_band_eV": 0.83, "below_conduction_band_eV": 3.93}]}, "structure": {"cell": {"a": 5.849, "c": 8.264}, "sites": [["Mg", "4a", 0, 0.2448, 0], ["Ga", "4b", 0.5, 0.2427, 0], ["Ga", "4c", 0.2533, 0.2533, 0.375], ["O", "8d", 0.0106, 0.2579, 0.751], ["O", "8d", 0.258, 0.4865, 0.9899]], "relaxed_in": "r²SCAN", "starting_structure": "a calculated one from the Open Quantum Materials Database"}, "ground_state": {"method": "r²SCAN", "program": "our DFT code", "energy_above_hull_meV_per_atom": 0, "magnetic_order": "none"}, "notes_on_the_results": {"notes": ["VASP then ran HSE06 on three of the defect's structures and on the perfect cell, with the atoms held. Those are the states that were stable in r²SCAN or might become so, and the hybrid hasn't tested any other charge. The valence-band top is the perfect cell's highest level, moved by r²SCAN's step from its k-point to the true top, and the gap of 4.8 eV is HSE06's by our DFT code.", "As the Fermi level rises through the gap, the defect's charge goes from +1 to −1. (+1/−1) lies 0.83 eV above the valence-band top and 3.93 eV below the conduction-band bottom. It takes more than one electron at once, but there the charge 0 lies 0.01 eV higher, so near that a negative U isn't shown.", "Counting from the valence-band top, the study from r²SCAN's energies, in the same gap, has (+1/0) unsettled at 0.02 eV; (0/−1) at 1.44 eV. That study's energy at a charge of 0 isn't plain r²SCAN's, whose self-interaction tends to spread a carrier. The trapped hole's energy is taken from its orbital, as calculated in the same structure without that carrier.", "At a charge of −1, it has 6 O at 2.02 to 2.07 Å, where Ga had 6 O at 1.96 to 2.01 Å. At a charge of +1, it has 6 O at 1.93 to 2.07 Å, where Ga had 6 O at 1.96 to 2.01 Å, and lies 0.3 Å off the site, and 2 O atoms have moved 0.7 Å off their sites, and two O have formed a bond of 1.52 Å.", "With self-interaction taken out, the study in r²SCAN traps a hole 1.44 eV from the valence-band top, at a charge of 0. Methods can differ by half an eV or more on such a carrier, even on one structure.", "HSE06 often makes so wide a gap too narrow, by a few tenths of an eV or, in the widest, by over 2 eV, so levels may lie further from one edge or both than is given, and one just inside the true gap may be missed."]}, "run_times": {"this_property": ["Our DFT code, r²SCAN single point (28 atoms, 36 k-points): 18 s on 4 vCPUs (AMD EPYC).", "Our DFT code, HSE06 single point (28 atoms, 32 k-points): 75 s on 16 vCPUs (AMD EPYC).", "Our DFT code, r²SCAN single point with band energies (28 atoms, 64 k-points, bands at 4 k-points): 19 s on 4 vCPUs (Intel Xeon).", "Our DFT code, r²SCAN DFPT Γ-point phonons, permittivity and Born charges with their ground state (28 atoms, 36 k-points, further k-points of its own for the field's response): 76 s on 16 vCPUs (AMD EPYC).", "pydefect, finite-size charge corrections, 20 runs: 2 to 4 s each on 4 vCPUs (AMD EPYC), summing to 47 s.", "Its runs, timed or not, include those on the perfect crystal, and the semilocal search for the defect's structures."]}}